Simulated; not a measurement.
{"formula": "CaGeSi", "space_group": "R-3m", "property": "relaxed structure and formation energy", "method": {"name": "r²SCAN", "program": "dft", "known_error": "On alloys and other crystals with few anions or none in our tests, it missed measured formation enthalpies by 0.05 eV per atom and volumes by 1.5% on average. Its competing phases and elements may have used one too. Put on one zero, their energies agreed within 0.13 meV per atom in nine of ten, but about one magnetic run in fifty ended in another state."}, "notes": ["A learned potential took the relaxation's first steps, and DFT finished it. No distortion of lower symmetry was looked for, except any that an order of spins or orbitals brings, so the crystal may be unstable against one.", "The hull is built from a list of measured and predicted phases of these elements, in the same method. Most of those were relaxed by a learned potential and then loosely by DFT, which in a few left the potential's cell as it was.", "The states at the Fermi level are averaged over about 0.1 eV.", "The formation energy is relative to fcc Ca, diamond Ge and diamond Si.", "Our list of phases has no other structure of this formula, so none was compared."], "structure": {"cell": {"a": 3.936, "c": 30.108}, "sites": [["Ca", "6c", 0, 0, 0.0793], ["Ge", "6c", 0, 0, 0.1848], ["Si", "6c", 0, 0, 0.3465]], "relaxed_in": "r²SCAN", "before_relaxation": {"source": "a calculated one from the Open Quantum Materials Database", "space_group": "R-3m", "cell": {"a": 3.954, "c": 30.039}, "sites": [["Ca", "6c", 0, 0, 0.0787], ["Ge", "6c", 0, 0, 0.1853], ["Si", "6c", 0, 0, 0.3464]]}}, "values": {"formation_energy_eV_per_atom": -0.495, "energy_above_hull_meV_per_atom": 10, "cohesive_energy_eV_per_atom": 4.04, "band_gap_eV": 0.0, "states_at_fermi_level_per_eV_per_atom": 0.15, "unenhanced_sommerfeld_coefficient_mJ_per_K2_per_mol_of_atoms": 0.36, "density_g_per_cm3": 3.47, "volume_Å3_per_atom": 22.44, "magnetic_order": "none", "dimensions_of_bonding": 3, "is_polar": false, "nearest_neighbours_Å": {"Si–Si": 2.41, "Ge–Ge": 2.52, "Ca–Si": 3.02}, "neighbours": {"Ca": "3 Si at 3.02 Å and 4 Ge (3 at 3.08 and 1 at 3.18 Å) [3 more Si at 3.59 Å]", "Ge": "3 Ge at 2.52 Å and 4 Ca (3 at 3.08 and 1 at 3.18 Å)", "Si": "3 Si at 2.41 Å and 3 Ca at 3.02 Å [3 more Ca at 3.59 Å]"}, "shortest_distances_of_other_pairs_Å": {"Ca–Ca": 3.94}, "lowest_mixture_of_other_formulas": [{"formula": "CaGe", "space_group": "Cmcm", "share_of_atoms": 0.667, "formation_energy_eV_per_atom": -0.757, "structure_is_from": "the Materials Project"}, {"formula": "Si", "share_of_atoms": 0.333}], "energy_above_that_mixture_meV_per_atom": 10}, "notes_on_the_results": {"notes": ["The relaxed crystal is itself among the listed phases, one from OQMD.", "No moments survive from a start with parallel spins.", "Its electrons could fill whole bands, but these overlap the next by at least 1.33 eV."]}, "run_times": {"relaxation_and_ground_state": ["The learned potential PET-MAD, first guess at the structure, which DFT may not use (6 atoms): 12 s on 4 vCPUs (Intel Xeon).", "r²SCAN single point, 4 runs (6 atoms): from 5 s (100 k-points, spin-polarised) to 12 s (338 k-points, spin-polarised, light settings) on 4 vCPUs (AMD EPYC), summing to 37 s.", "r²SCAN relaxation (6 atoms, 392 k-points, 5 steps): 9 s on 4 vCPUs (AMD EPYC).", "r²SCAN single point with band energies (6 atoms, 432 k-points, bands at 208 k-points): 23 s on 4 vCPUs (AMD EPYC).", "Together these used 5.4 vCPU-minutes."]}}